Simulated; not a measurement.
{"series": "Capture at the (+1/0) level of V on a group-IV site, in several hosts", "what_changes": "the host", "about": "These values are gathered from the members' own records, and the series may have further members that aren't given here. A pair of members is compared in the methods that have both. The methods disagree on it if two put it in opposite orders, each by more than any stated margin, and it's otherwise too close to tell if one is within that margin. Signs are counted likewise. A percentage is null where the mean size is within the margin. Agreement between methods doesn't show that they're right.", "quantities": [{"quantity": "the level above the valence band, in eV", "methods_and_checks": ["DFT, in supercells of 120 to 224 sites, with the screened hybrid HSE06, r²SCAN with 1/ε∞ of exact exchange (DD-r²SCAN), the middle-range hybrid HISS and plain r²SCAN. Each has its own band edges and its own curves, along the line between the two charges' minima. A small v is a vacancy. HSE06's levels passed their lab check, missing 55 measured ones, mostly in Si, Ge and GaN, by 0.13 eV on average (10% of the gap), while HISS's and r²SCAN's failed it. HSE06's differences within a host missed by 0.14 eV, nearly their own mean size, its only three in oxides were about 0.4 eV too shallow, and no gate oxide or silicon nitride was checked."], "members": [{"member": "V_Si in 3C-SiC", "HSE06": 1.16, "DD-r²SCAN": 1.3, "HISS": 1.12, "r²SCAN": 1.07}, {"member": "V_Si in 4H-SiC", "note": "It lies on the quasi-cubic site of Si.", "HSE06": 1.06, "DD-r²SCAN": 1.2, "HISS": 1.0, "r²SCAN": 0.98}, {"member": "V_C in diamond", "note": "Its own record has further notes.", "HSE06": 1.32, "DD-r²SCAN": 1.39, "r²SCAN": 0.99}]}, {"quantity": "the mean of the two charges' relaxation energies, in eV", "methods_and_checks": ["DFT, in supercells of 120 to 224 sites, with the screened hybrid HSE06, r²SCAN with 1/ε∞ of exact exchange (DD-r²SCAN), the middle-range hybrid HISS and plain r²SCAN. Each has its own band edges and its own curves, along the line between the two charges' minima. A small v is a vacancy. These missed their lab check: 20 in HSE06, mostly in GaN, were too large by 0.17 eV on average (53% of their mean), as an offset and not a factor, though changes within a host were good to 28%."], "members": [{"member": "V_Si in 3C-SiC", "DD-r²SCAN": 0.36, "r²SCAN": 0.31}, {"member": "V_Si in 4H-SiC", "note": "It lies on the quasi-cubic site of Si.", "HSE06": 0.36, "DD-r²SCAN": 0.36, "HISS": 0.4, "r²SCAN": 0.32}, {"member": "V_C in diamond", "note": "Its own record has further notes.", "HSE06": 0.56, "DD-r²SCAN": 0.55, "HISS": 0.56}]}, {"quantity": "the classical barrier to capturing an electron, in eV, where the level is in the gap and the curves give one under 2.5", "methods_and_checks": ["DFT, in supercells of 120 to 224 sites, with the screened hybrid HSE06, r²SCAN with 1/ε∞ of exact exchange (DD-r²SCAN), the middle-range hybrid HISS and plain r²SCAN. Each has its own band edges and its own curves, along the line between the two charges' minima. A small v is a vacancy. These missed their lab check: half of 16 in HSE06 were 0.12 to 2.3 eV where the measured activation energy is under 0.09, so a high one doesn't show that the real capture is slow."], "members": [{"member": "V_Si in 3C-SiC", "note": "HISS's rests on an extended curve.", "r²SCAN": 0.09}, {"member": "V_Si in 4H-SiC", "note": "It lies on the quasi-cubic site of Si. HSE06's rests on an extended curve."}, {"member": "V_C in diamond", "note": "Its own record has further notes. HSE06's is not found, as the level stops moving."}]}, {"quantity": "the classical barrier to capturing a hole, in eV, where the level is in the gap and the curves give one under 2.5", "methods_and_checks": ["DFT, in supercells of 120 to 224 sites, with the screened hybrid HSE06, r²SCAN with 1/ε∞ of exact exchange (DD-r²SCAN), the middle-range hybrid HISS and plain r²SCAN. Each has its own band edges and its own curves, along the line between the two charges' minima. A small v is a vacancy. These missed their lab check: half of 16 in HSE06 were 0.12 to 2.3 eV where the measured activation energy is under 0.09, so a high one doesn't show that the real capture is slow."], "members": [{"member": "V_Si in 3C-SiC"}, {"member": "V_Si in 4H-SiC", "note": "It lies on the quasi-cubic site of Si."}, {"member": "V_C in diamond", "note": "Its own record has further notes. HSE06's is not found, as the level stops moving."}]}]}